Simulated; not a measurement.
{"formula": "CdS", "space_group": "P6_3mc", "property": "Seebeck coefficient against doping and temperature", "of": {"carriers": "holes"}, "method": {"name": "Boltzmann equation at a constant relaxation time, on r²SCAN's bands with spin–orbit coupling and without rVV10", "program": "The DFT code and BoltzTraP2 26.3.1", "known_error": "In our only tests with gaps over 1 eV in r²SCAN, on three oxides and TiCoSb, whose gaps reach 2.2 eV, it fell short of all 14 measured coefficients, typically by a third. Our checks add no k-points between the lines that a note describes, so a value can occasionally be off by several times what they show, above all where many bands cross near an edge, as in a supercell."}, "notes": ["Each mass is that of one parabolic band with as many holes and the same conductivity or Seebeck coefficient.", "The values without an axis are for grains of all orientations side by side.", "While one sign of carrier conducts, the coefficient depends on how the relaxation time changes with energy, and not on its length. The second set of values has scattering in proportion to the density of states, which in doped crystals missed measurements by more, nearly always falling short, and sometimes had the wrong sign.", "Doping only moves the Fermi level in the static crystal's bands, which is crude at 10²¹ per cm³. Phonon drag and polarons are left out, and whether the crystal can be so doped or so heated isn't calculated.", "The remaining notes are on the crystal's structure and ground state.", "A crystal with this formula and space group has been made, but this one began from another, predicted structure, and needn't have the same arrangement of atoms.", "The gap in r²SCAN+rVV10 is typically 20 to 30% too narrow, by our tests."], "caution": "Some of these results are doubtful; see the notes after them.", "values": {"net_doping_per_cm3": [1e+18, 1e+19, 1e+20, 1e+21], "seebeck_coefficient_microvolt_per_K": {"300 K": [585, 389, 204, 63], "600 K": [681, 483, 288, 115], "900 K": [734, 536, 339, 157]}, "seebeck_coefficient_with_scattering_by_density_of_states_microvolt_per_K": {"300 K": [509, 315, 147, 37], "600 K": [620, 422, 232, 76], "900 K": [674, 478, 284, 110]}, "seebeck_coefficient_by_axis_microvolt_per_K": {"a": {"300 K": [582, 386, 202, 66], "600 K": [684, 486, 291, 121], "900 K": [740, 542, 345, 163]}, "c": {"300 K": [592, 395, 208, 55], "600 K": [675, 477, 280, 100], "900 K": [722, 523, 326, 142]}}, "conductivity_over_relaxation_time_1e18_per_ohm_m_s": {"300 K": [0.022, 0.22, 2.2, 21], "600 K": [0.022, 0.22, 2.2, 20], "900 K": [0.021, 0.21, 2.0, 19]}, "conductivity_over_relaxation_time_by_axis_1e18_per_ohm_m_s": {"a": {"300 K": [0.023, 0.23, 2.3, 22], "600 K": [0.022, 0.22, 2.2, 21], "900 K": [0.022, 0.22, 2.1, 21]}, "c": {"300 K": [0.021, 0.21, 2.2, 20], "600 K": [0.021, 0.21, 2.1, 18], "900 K": [0.019, 0.19, 1.9, 16]}}, "undoped_seebeck_coefficient_microvolt_per_K": {"900 K": -670}, "undoped_seebeck_coefficient_with_scattering_by_density_of_states_microvolt_per_K": {"900 K": -881}, "undoped_seebeck_coefficient_by_axis_microvolt_per_K": {"a": {"900 K": -654}, "c": {"900 K": -699}}, "undoped_conductivity_over_relaxation_time_1e18_per_ohm_m_s": {"900 K": 0.00031}, "undoped_conductivity_over_relaxation_time_by_axis_1e18_per_ohm_m_s": {"a": {"900 K": 0.00031}, "c": {"900 K": 0.00032}}, "undoped_carriers_of_each_sign_per_cm3": {"900 K": 1900000000000000.0}, "fermi_level_below_the_valence_band_top_eV": {"300 K": [-0.1, -0.04, 0.03, 0.17], "600 K": [-0.27, -0.15, -0.02, 0.16], "900 K": [-0.46, -0.28, -0.1, 0.13]}, "conductivity_mass_in_electron_masses": {"300 K": [1.3, 1.3, 1.3, 1.3], "600 K": [1.3, 1.3, 1.3, 1.4], "900 K": [1.4, 1.4, 1.4, 1.5]}, "seebeck_mass_in_electron_masses": {"300 K": [2.0, 2.1, 2.1, 2.1], "600 K": [2.1, 2.1, 2.1, 2.1], "900 K": [2.2, 2.2, 2.2, 2.2]}, "highest_power_factor_over_relaxation_time_1e10_W_per_m_K2_s": {"300 K": 11, "600 K": 28, "900 K": 48}, "doping_at_that_power_factor_per_cm3": {"300 K": 3e+20, "600 K": 6e+20, "900 K": 1e+21}, "seebeck_coefficient_at_that_power_factor_microvolt_per_K": {"300 K": 132, "600 K": 145, "900 K": 157}, "gap_of_these_bands_eV": 1.61}, "structure": {"cell": {"a": 4.141, "c": 13.489}, "sites": [["Cd", "2a", 0, 0, 0], ["Cd", "2b", "1/3", "2/3", 0.2502], ["S", "2a", 0, 0, 0.188], ["S", "2b", "1/3", "2/3", 0.4382]], "relaxed_in": "r²SCAN+rVV10", "starting_structure": "a calculated one from the Alexandria database"}, "ground_state": {"method": "r²SCAN+rVV10", "program": "dft", "energy_above_hull_meV_per_atom": 0, "magnetic_order": "none"}, "notes_on_the_results": {"notes": ["The bands have a gap of 1.61 eV, against a gap of 1.62 eV without spin–orbit coupling.", "The sums count the calculated bands' states within 1.2 eV of the band edges, with BoltzTraP2's limit on the Fermi function's argument (fd._FD_XMAX) set to 60. For the second set, our script finds the mean squared velocity at each energy in bins of 0.005 meV, on up to eight randomly shifted k-meshes.", "BoltzTraP2 interpolated the bands from 115 k-points that symmetry leaves distinct, and misses further points near the edges by about 2 meV. The crystal's lattice planes lie up to 13.5 Å apart, so each k-point near a band edge was put on a line of 12 across the zone, at right angles to those planes. As a check, the sums were repeated with lines of half as many, and with a Fourier series that is smoother from one line to the next, each time with other random shifts. That changes the given tables of Seebeck coefficients and conductivities by 4% or less, with a coefficient's size taken as at least 86 μV/K and at most 500.", "The undoped values hang on the gap, and the coefficient above all on the assumption that electrons and holes have the same relaxation time. At 900 K they hold only for a perfect crystal, since a real one's defects can outnumber so few carriers. At 300 and 600 K so few carriers cross the gap that they aren't given.", "The highest power factor is sought among the dopings of 10¹⁷ to 10²¹ per cm³ that give the coefficient the carriers' own sign, and leave the Fermi level within 0.5 eV of the gap. At 900 K it is still rising at one of those limits."]}, "run_times": {"this_property": ["r²SCAN single point, 2 runs (8 atoms): 5 s (72 k-points) and 13 s (243 k-points) on 4 vCPUs (AMD EPYC).", "r²SCAN single point with band energies, 2 runs (8 atoms, 72 k-points): 8 s (bands at 46 k-points) and 9 s (bands at 3 k-points) on 4 vCPUs (AMD EPYC).", "r²SCAN+SOC single point with band energies, 2 runs (8 atoms, 72 k-points): 15 s (bands at 24 k-points) and 16 s (bands at 33 k-points) on 16 vCPUs (AMD EPYC).", "r²SCAN+SOC single point with band energies, 2 runs (8 atoms, 72 k-points): 26 s (bands at 13 k-points) and 1.9 min (bands at 71 k-points) on 4 vCPUs.", "BoltzTraP2, band interpolation and Boltzmann transport, 3 runs (8 atoms, 24 bands): from 26 s (88 irreducible k-points) to 30 s (115 irreducible k-points) on 4 vCPUs (AMD EPYC), summing to 85 s.", "Together these used 26 vCPU-minutes."]}}